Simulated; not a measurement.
{"formula": "ZrTaPt4", "space_group": "C2/m", "property": "relaxed structure and formation energy", "method": {"name": "r²SCAN", "program": "our DFT code", "known_error": "On alloys and other crystals with few anions or none in our tests, it missed measured formation enthalpies by 0.05 eV per atom and volumes by 1.5% on average. Its competing phases and elements may have used any of our builds. Put on one zero, their energies agreed within 0.13 meV per atom in nine of ten, but about one magnetic run in fifty ended in another state."}, "notes": ["A learned potential took the relaxation's first steps, and DFT finished it. No distortion of lower symmetry was looked for, except any that an order of spins or orbitals brings, so the crystal may be unstable against one.", "The values with spin–orbit coupling rest on a further run, with no atom moved. All the others leave it out. In our tests on six compounds, our DFT code and VASP differed by 0.01 eV per atom on average in the coupling's effect on the formation energy.", "The hull is built from a list of measured and predicted phases of these elements, in the same method. Most of those were relaxed by a learned potential and then loosely by DFT, which in a few left the potential's cell as it was.", "In our tests the cohesive energies of 22 transition metals missed by 0.4 eV per atom on average, and a compound carries its elements' errors in proportion.", "The states at the Fermi level are averaged over about 0.1 eV.", "A label such as Pt1 counts that element's sites, in the structure's order.", "The formation energy is relative to ω-Zr (lower in r²SCAN than its usual form), bcc Ta and fcc Pt.", "Our list of phases has no other structure of this formula, so none was compared."], "structure": {"cell": {"a": 9.223, "b": 3.432, "c": 6.866, "beta": 111.84}, "sites": [["Zr", "2a", 0, 0, 0], ["Ta", "2c", 0, 0, 0.5], ["Pt", "4i", 0.3375, 0, 0.1814], ["Pt", "4i", 0.3415, 0, 0.6601]], "relaxed_in": "r²SCAN", "before_relaxation": {"source": "a calculated one from the Alexandria database", "space_group": "C2/m", "cell": {"a": 9.305, "b": 3.43, "c": 6.952, "beta": 111.87}, "sites": [["Zr", "2a", 0, 0, 0], ["Ta", "2c", 0, 0, 0.5], ["Pt", "4i", 0.3378, 0, 0.1813], ["Pt", "4i", 0.3416, 0, 0.6602]]}}, "values": {"formation_energy_eV_per_atom": -0.963, "energy_above_hull_meV_per_atom": 22, "cohesive_energy_eV_per_atom": 7.02, "band_gap_eV": 0.0, "states_at_fermi_level_per_eV_per_atom": 0.28, "unenhanced_sommerfeld_coefficient_mJ_per_K2_per_mol_of_atoms": 0.65, "density_g_per_cm3": 17.33, "volume_Å3_per_atom": 16.81, "magnetic_order": "none", "formation_energy_with_spin_orbit_eV_per_atom": -0.932, "band_gap_with_spin_orbit_eV": 0.0, "states_at_fermi_level_with_spin_orbit_per_eV_per_atom": 0.3, "dimensions_of_bonding": 3, "is_polar": false, "nearest_neighbours_Å": {"Ta–Pt": 2.74, "Zr–Pt": 2.83}, "neighbours": {"Zr": "10 Pt (4 at 2.83, 4 at 2.85 and 2 at 2.89 Å), 2 Zr at 3.43 Å and 2 Ta at 3.43 Å", "Ta": "10 Pt (4 at 2.74, 4 at 2.75 and 2 at 2.92 Å), 2 Ta at 3.43 Å and 2 Zr at 3.43 Å", "Pt1": "2 Ta at 2.75 Å, 6 Pt at 2.75 to 3.27 Å and 3 Zr (2 at 2.85 and 1 at 2.89 Å)", "Pt2": "3 Ta (2 at 2.74 and 1 at 2.92 Å), 6 Pt (5 at 2.75 to 2.86 and 1 at 3.27 Å) and 2 Zr at 2.83 Å"}, "lowest_mixture_of_other_formulas": [{"formula": "TaPt2", "space_group": "Cmcm", "share_of_atoms": 0.5, "formation_energy_eV_per_atom": -0.817, "structure_is_from": "the Materials Project"}, {"formula": "Zr7Pt10", "space_group": "Cmce", "share_of_atoms": 0.258, "formation_energy_eV_per_atom": -1.187, "structure_is_from": "the Materials Project"}, {"formula": "ZrPt3", "space_group": "P6_3/mmc", "share_of_atoms": 0.242, "formation_energy_eV_per_atom": -1.119, "structure_is_from": "the Materials Project"}], "energy_above_that_mixture_meV_per_atom": 22}, "notes_on_the_results": {"notes": ["No lower state came from starting with parallel or opposed spins."]}, "run_times": {"relaxation_and_ground_state": ["The learned potential PET-MAD, first guess at the structure, which DFT may not use (6 atoms): 12 s on 4 vCPUs (AMD EPYC).", "Our DFT code, r²SCAN single point, 9 runs (6 atoms): from 9 s (375 k-points, light settings) to 18 s (945 k-points) on 4 vCPUs (AMD EPYC), summing to 1.9 min.", "Our DFT code, r²SCAN single point, 4 runs (12 atoms, spin-polarised, light settings): from 13 s to 22 s (both of those: 200 k-points) on 16 vCPUs (AMD EPYC), summing to 68 s.", "Our DFT code, r²SCAN relaxation (6 atoms, 480 k-points, 5 steps): 14 s on 16 vCPUs (AMD EPYC).", "Our DFT code, r²SCAN single point with band energies (6 atoms, 480 k-points, bands at 614 k-points): 11 s on 16 vCPUs (AMD EPYC).", "Our DFT code, r²SCAN single point with density of states (6 atoms, 240 k-points, 1,920-point k-mesh for the density of states): 9 s on 16 vCPUs (AMD EPYC).", "Our DFT code, r²SCAN+SOC single point with density of states (6 atoms, 240 k-points, 1,920-point k-mesh for the density of states): 26 s on 16 vCPUs (AMD EPYC).", "Together these used 43 vCPU-minutes."]}}